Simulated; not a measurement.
{"formula": "C23H18Ag2N12", "space_group": "P1", "property": "band gap under pressure", "method": {"name": "r²SCAN+rVV10, from cells of slightly less and more volume with the shape and atoms relaxed, at 0 K", "program": "dft", "known_error": "In our tests of r²SCAN on nine mostly stiff crystals without moments, the gap's dE/d ln V was on average 1.0 eV from the measured one and its dE/dP 7 meV per GPa, though a soft crystal's error per GPa can be many times that."}, "notes": ["Its molecules, chains or layers are only weakly bound to one another, so the modulus, and any slope per GPa, is rough.", "The remaining notes are on the crystal's structure and ground state.", "The gap in r²SCAN+rVV10 is typically 20 to 30% too narrow, by our tests."], "caution": "Some of these results are doubtful; see the notes after them.", "values": {"gap_slope_with_pressure_meV_per_GPa": null, "gap_slope_with_log_volume_eV": null, "least_direct_gap_slope_with_log_volume_eV": 0.3, "hydrostatic_bulk_modulus_GPa": 12.9}, "structure": {"cell": {"a": 7.672, "b": 8.268, "c": 10.307, "alpha": 105.32, "beta": 94.55, "gamma": 90.81}, "sites": [["Ag", "1a", 0.0104, -0.0051, -0.0057], ["Ag", "1a", 0.1789, 0.1987, 0.6596], ["C", "1a", 0.2102, 0.3764, 0.0049], ["C", "1a", 0.224, 0.6589, 0.9821], ["C", "1a", 0.2536, 0.3431, 0.3728], ["C", "1a", 0.3073, 0.5232, 0.0126], ["C", "1a", 0.3173, 0.1695, 0.3514], ["C", "1a", 0.3744, 0.9424, 0.4343], ["C", "1a", 0.3883, 0.0843, 0.2322], ["C", "1a", 0.4497, 0.8632, 0.3172], ["C", "1a", 0.4396, 0.0065, 0.8302], ["C", "1a", 0.4879, 0.5321, 0.05], ["C", "1a", 0.5725, 0.3812, 0.7325], ["C", "1a", 0.5798, 0.2297, 0.784], ["C", "1a", 0.5956, 0.9604, 0.885], ["C", "1a", 0.7025, 0.6698, 0.5986], ["C", "1a", 0.7373, 0.1785, 0.8356], ["C", "1a", 0.7451, 0.345, 0.3278], ["C", "1a", 0.8027, 0.1269, 0.4181], ["C", "1a", 0.8232, 0.2629, 0.213], ["C", "1a", 0.8764, 0.0388, 0.3011], ["C", "1a", 0.8819, 0.6744, 0.6396], ["C", "1a", 0.939, 0.8653, 0.283], ["C", "1a", 0.9641, 0.5366, 0.6673], ["C", "1a", 0.9793, 0.8215, 0.6495], ["N", "1a", 0.0348, 0.4232, 0.6914], ["N", "1a", 0.0556, 0.9459, 0.6551], ["N", "1a", 0.1315, 0.2534, 1], ["N", "1a", 0.1529, 0.7709, 0.9559], ["N", "1a", 0.309, 0.0948, 0.4515], ["N", "1a", 0.4318, 0.1401, 0.7801], ["N", "1a", 0.4555, 0.9334, 0.2148], ["N", "1a", 0.5545, 0.67, 0.5643], ["N", "1a", 0.6375, 0.5377, 0.0805], ["N", "1a", 0.7362, 0.2773, 0.4312], ["N", "1a", 0.7453, 0.0457, 0.8855], ["N", "1a", 0.8878, 0.1108, 0.1999], ["H", "1a", -0.039, 0.8349, 0.3795], ["H", "1a", 0.2298, 0.3759, 0.2774], ["H", "1a", 0.1335, 0.3556, 0.4242], ["H", "1a", 0.3664, 0.8821, 0.5151], ["H", "1a", 0.3185, 0.9358, 0.8262], ["H", "1a", 0.351, 0.4331, 0.4377], ["H", "1a", 0.391, 0.142, 0.1491], ["H", "1a", 0.441, 0.4303, 0.7356], ["H", "1a", 0.5057, 0.741, 0.3058], ["H", "1a", 0.6011, 0.8549, 0.929], ["H", "1a", 0.6655, 0.4783, 0.7927], ["H", "1a", 0.6062, 0.3515, 0.6277], ["H", "1a", 0.6894, 0.467, 0.3367], ["H", "1a", 0.7971, 0.0722, 0.5028], ["H", "1a", 0.8418, 0.775, 0.2182], ["H", "1a", 0.8591, 0.2478, 0.8372], ["H", "1a", 0.8342, 0.3203, 0.1308], ["H", "1a", 1.0601, 0.851, 0.2327]], "relaxed_in": "r²SCAN+rVV10", "starting_structure": "a measured one from the Crystallography Open Database"}, "ground_state": {"method": "r²SCAN+rVV10", "program": "dft", "energy_above_hull_meV_per_atom": 310, "band_gap_eV": 2.52, "magnetic_order": "none"}, "notes_on_the_results": {"notes": ["With 2% less and more volume (steps of 0.02 in ln V), and the shape and atoms relaxed, the pressure changes by +0.28 and −0.24 GPa, which is a bulk modulus of 12.9 GPa. Each 1% of volume changes a by 0.64%, b by 0.07% and c by 0.33%, and the angles too.", "The r²SCAN+rVV10 gap changes by −23 meV when squeezed and by +1 meV when stretched. Those make no single slope, as the bottom of the conduction bands moves to another k-point when squeezed. The squeezed side alone gives a dE/d ln V of 1.13 eV and the stretched side 0.07, and neither counts as a result.", "The least direct gap changes by −8 meV when squeezed and by +4 meV when stretched, so its dE/d ln V is 0.30 eV and its dE/dP is −23.0 meV per GPa. The two sides differ, so that slope is rough.", "A slope of under 1 eV in the volume is within the method's error, so even its sign is unsure."]}, "run_times": {"this_property": ["r²SCAN+rVV10 relaxation in a fixed cell, 11 runs (55 atoms, 72 k-points): from 54 s (1 step) to 4.9 min (9 steps) on 16 vCPUs (AMD EPYC), summing to 30 min.", "r²SCAN+rVV10 single point with band energies, 3 runs (55 atoms, 18 k-points): from 42 s (bands at 56 k-points) to 45 s (bands at 57 k-points) on 16 vCPUs (AMD EPYC), summing to 2.2 min.", "Together these used 8.5 vCPU-hours."]}}